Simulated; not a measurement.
{"formula": "Zr2Pd3Cu2", "space_group": "C2/m", "property": "Bader charges", "method": {"name": "r²SCAN, with Bader's analysis of the density", "program": "our DFT code", "known_error": "In our tests on over 100 crystals, our DFT code's and VASP's mean charges of an element differed by 0.01 e in the median, and by about 0.3 e at most, in perchlorates, where our DFT code's match a calculation with all the electrons."}, "notes": ["Sites are numbered by element in the order of the structure's list, and are given only where an element's atoms differ by 0.05 e or more.", "A Bader charge is not an oxidation state: in a salt it's usually smaller, and in an alloy it also counts how the atoms share the space.", "Our own script averages the atoms' charges, and gives any maximum of the density on a bond between two like atoms of a non-metal or metalloid to those atoms.", "Electrons between the atoms, as in an electride, count as an atom's unless the density has a maximum there."], "structure": {"cell": {"a": 9.053, "b": 3.879, "c": 6.303, "beta": 94.46}, "sites": [["Zr", "4i", 0.4158, 0, 0.2708], ["Pd", "2a", 0, 0, 0], ["Pd", "4i", 0.292, 0, 0.8391], ["Cu", "4i", 0.1352, 0, 0.4292]], "relaxed_in": "r²SCAN", "starting_structure": "a calculated one from the Alexandria database"}, "values": {"mean_charges_e": {"Zr": 1.64, "Pd": -0.75, "Cu": -0.51}, "charges_of_unlike_sites_e": {"Pd1": -0.7, "Pd2": -0.78}, "mean_basin_volumes_Å3": {"Zr": 13.3, "Pd": 17.9, "Cu": 15.0}}, "ground_state": {"method": "r²SCAN", "program": "our DFT code", "energy_above_hull_meV_per_atom": 54, "magnetic_order": "none"}, "run_times": {"this_property": ["Our DFT code, r²SCAN single point with Bader charges (7 atoms, 810 k-points): 16 s on 16 vCPUs (AMD EPYC)."]}}